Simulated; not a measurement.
{"formula": "Ba3ZnSb2O9", "space_group": "P6_3/mmc", "property": "Bader charges", "method": {"name": "r²SCAN, with Bader's analysis of the density", "program": "our DFT code", "known_error": "In our tests on over 100 crystals, our DFT code's and VASP's mean charges of an element differed by 0.01 e in the median, and by about 0.3 e at most, in perchlorates, where our DFT code's match a calculation with all the electrons."}, "notes": ["A Bader charge is not an oxidation state: in a salt it's usually smaller, and in an alloy it also counts how the atoms share the space.", "Our own script averages the atoms' charges, and gives any maximum of the density on a bond between two like atoms of a non-metal or metalloid to those atoms.", "The values leave out spin–orbit coupling.", "The remaining notes are on the crystal's structure and ground state.", "The gap in r²SCAN is typically 20 to 30% too narrow, by our tests."], "values": {"mean_charges_e": {"Ba": 1.61, "Zn": 1.45, "Sb": 2.96, "O": -1.36}, "mean_basin_volumes_Å3": {"Ba": 22.6, "Zn": 8.6, "Sb": 8.9, "O": 13.5}}, "structure": {"cell": {"a": 5.865, "c": 14.493}, "sites": [["Ba", "2b", 0, 0, 0.25], ["Ba", "4f", "1/3", "2/3", 0.088], ["Zn", "2a", 0, 0, 0], ["Sb", "4f", "1/3", "2/3", 0.6516], ["O", "6h", 0.5185, 0.037, 0.25], ["O", "12k", 0.1693, 0.3386, 0.5841]], "relaxed_in": "r²SCAN", "starting_structure": "a measured one from the Crystallography Open Database"}, "ground_state": {"method": "r²SCAN", "program": "our DFT code", "energy_above_hull_meV_per_atom": 0, "magnetic_order": "none"}, "run_times": {"this_property": ["Our DFT code, r²SCAN single point with Bader charges (30 atoms, 147 k-points): 13 s on 16 vCPUs (AMD EPYC)."]}}